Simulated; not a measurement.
{"series": "Ions by the loss of CF3 from GeHₙ(CF3), in the gas", "what_changes": "the number of H ligands, n", "about": "These values are gathered from the members' own records, and the series may have further members that aren't given here. A pair of members is compared in the methods that have both. The methods disagree on it if two put it in opposite orders, each by more than any stated margin, and it's otherwise too close to tell if one is within that margin. Signs are counted likewise. A percentage is null where the mean size is within the margin. Agreement between methods doesn't show that they're right.", "quantities": [{"quantity": "the threshold at 0 K of dissociative attachment, with the electron on what is lost, in eV", "methods_and_checks": ["A threshold is the least energy that an electron has to bring for the parts at rest, with no barrier or resonance calculated, and a negative one means that the step gives out energy. Single points in PySCF, in a triple-zeta basis with diffuse functions (quadruple zeta for CCSD(T)), on ωB97X-D3(BJ) structures, with a shared spin–orbit shift and, unless the value is vertical, zero-point energy. A member may never have been made. Each ion has the lowest form that any start reached. Other isomers weren't searched for, and may lie lower. Thresholds of attachment aren't checked against measurements."], "members": [{"member": "e⁻ + Ge(CF3) → Ge + CF3⁻", "note": "One determinant may give only part of the spin–orbit lowering of the free Ge, so thresholds that produce it may be too high.", "ωB97M-V": 0.79, "PBE0-D3(BJ)": 0.98, "r²SCAN-D4": 0.95, "B2GP-PLYP-D3(BJ)": 0.88, "CCSD(T)": 0.79}, {"member": "e⁻ + GeH(CF3) → GeH + CF3⁻", "ωB97M-V": 0.9, "PBE0-D3(BJ)": 1.06, "r²SCAN-D4": 1.0, "B2GP-PLYP-D3(BJ)": 0.99, "CCSD(T)": 0.94}, {"member": "e⁻ + GeH2(CF3) → GeH2 + CF3⁻", "ωB97M-V": 0.24, "PBE0-D3(BJ)": 0.57, "r²SCAN-D4": 0.62, "B2GP-PLYP-D3(BJ)": 0.43, "CCSD(T)": 0.33}, {"member": "e⁻ + GeH3(CF3) → GeH3 + CF3⁻", "ωB97M-V": 1.47, "PBE0-D3(BJ)": 1.61, "r²SCAN-D4": 1.52, "B2GP-PLYP-D3(BJ)": 1.58, "CCSD(T)": 1.54}], "agreement": {"margin": 0.05, "all methods": {"on_each_member's_sign": {"agree": 4, "disagree": 0}, "on_each_pair's_order": {"agree": 5, "disagree": 0, "too_close_to_tell": 1}}, "PBE0-D3(BJ) against ωB97M-V": {"on_each_member's_sign": {"agree": 4, "disagree": 0}, "on_each_pair's_order": {"agree": 6, "disagree": 0}, "mean_difference": 0.205, "mean_absolute_difference_as_percent_of_the_mean_size": 24.1, "mean_absolute_difference_in_changes_between_members_as_percent_of_their_mean_size": 15.8}, "r²SCAN-D4 against ωB97M-V": {"on_each_member's_sign": {"agree": 4, "disagree": 0}, "on_each_pair's_order": {"agree": 5, "disagree": 0, "too_close_to_tell": 1}, "mean_difference": 0.172, "mean_absolute_difference_as_percent_of_the_mean_size": 20.3, "mean_absolute_difference_in_changes_between_members_as_percent_of_their_mean_size": 27.6}, "B2GP-PLYP-D3(BJ) against ωB97M-V": {"on_each_member's_sign": {"agree": 4, "disagree": 0}, "on_each_pair's_order": {"agree": 6, "disagree": 0}, "mean_difference": 0.12, "mean_absolute_difference_as_percent_of_the_mean_size": 14.1, "mean_absolute_difference_in_changes_between_members_as_percent_of_their_mean_size": 8.4}, "CCSD(T) against ωB97M-V": {"on_each_member's_sign": {"agree": 4, "disagree": 0}, "on_each_pair's_order": {"agree": 6, "disagree": 0}, "mean_difference": 0.05, "mean_absolute_difference_as_percent_of_the_mean_size": 5.9, "mean_absolute_difference_in_changes_between_members_as_percent_of_their_mean_size": 7.9}}}, {"quantity": "the threshold at 0 K of dissociative ionisation, in eV", "methods_and_checks": ["A threshold is the least energy that an electron has to bring for the parts at rest, with no barrier or resonance calculated, and a negative one means that the step gives out energy. Single points in PySCF, in a triple-zeta basis with diffuse functions (quadruple zeta for CCSD(T)), on ωB97X-D3(BJ) structures, with a shared spin–orbit shift and, unless the value is vertical, zero-point energy. A member may never have been made. Each ion has the lowest form that any start reached. Other isomers weren't searched for, and may lie lower. The check that follows covers only the members that are marked as within it. On 16 measured thresholds of dissociative ionisation (of halomethanes, three hydrides and three carbonyls), ωB97M-V is off by a mean of 0.25 eV (2.1%), which passes the limit of 3% that was set beforehand, as do its trends."], "members": [{"member": "e⁻ + Ge(CF3) → Ge⁺ + CF3 + 2 e⁻", "ωB97M-V": 10.29, "PBE0-D3(BJ)": 10.3, "r²SCAN-D4": 10.41, "B2GP-PLYP-D3(BJ)": 10.25, "CCSD(T)": 10.35}, {"member": "e⁻ + GeH(CF3) → GeH⁺ + CF3 + 2 e⁻", "ωB97M-V": 10.42, "PBE0-D3(BJ)": 10.4, "r²SCAN-D4": 10.5, "B2GP-PLYP-D3(BJ)": 10.38, "CCSD(T)": 10.48}, {"member": "e⁻ + GeH2(CF3) → GeH2⁺ (as loosely held pieces) + CF3 + 2 e⁻", "note": "GeH2⁺ has 2 stretched or broken Ge–H bonds (2.19 Å) and 1 new H–H contact at a bonding distance (0.77 Å). Without the long bonds, its pieces are Ge (Hirshfeld charge +0.82) and H2 (Hirshfeld charge +0.18). So this value isn't comparable with an intact ion's.", "ωB97M-V": 10.81, "PBE0-D3(BJ)": 10.87, "r²SCAN-D4": 11.03, "B2GP-PLYP-D3(BJ)": 10.83, "CCSD(T)": 10.98}, {"member": "e⁻ + GeH3(CF3) → GeH3⁺ + CF3 + 2 e⁻", "ωB97M-V": 11.2, "PBE0-D3(BJ)": 11.12, "r²SCAN-D4": 11.17, "B2GP-PLYP-D3(BJ)": 11.14, "CCSD(T)": 11.28}], "agreement": {"margin": 0.05, "all methods": {"on_each_member's_sign": {"agree": 4, "disagree": 0}, "on_each_pair's_order": {"agree": 6, "disagree": 0}}, "PBE0-D3(BJ) against ωB97M-V": {"on_each_member's_sign": {"agree": 4, "disagree": 0}, "on_each_pair's_order": {"agree": 6, "disagree": 0}, "mean_difference": -0.0075, "mean_absolute_difference_as_percent_of_the_mean_size": 0.4, "mean_absolute_difference_in_changes_between_members_as_percent_of_their_mean_size": 14.4}, "r²SCAN-D4 against ωB97M-V": {"on_each_member's_sign": {"agree": 4, "disagree": 0}, "on_each_pair's_order": {"agree": 6, "disagree": 0}, "mean_difference": 0.0975, "mean_absolute_difference_as_percent_of_the_mean_size": 1.1, "mean_absolute_difference_in_changes_between_members_as_percent_of_their_mean_size": 25.3}, "B2GP-PLYP-D3(BJ) against ωB97M-V": {"on_each_member's_sign": {"agree": 4, "disagree": 0}, "on_each_pair's_order": {"agree": 6, "disagree": 0}, "mean_difference": -0.03, "mean_absolute_difference_as_percent_of_the_mean_size": 0.4, "mean_absolute_difference_in_changes_between_members_as_percent_of_their_mean_size": 7.7}, "CCSD(T) against ωB97M-V": {"on_each_member's_sign": {"agree": 4, "disagree": 0}, "on_each_pair's_order": {"agree": 6, "disagree": 0}, "mean_difference": 0.0925, "mean_absolute_difference_as_percent_of_the_mean_size": 0.9, "mean_absolute_difference_in_changes_between_members_as_percent_of_their_mean_size": 11.2}}}, {"quantity": "the threshold at 0 K of dissociative attachment, with the electron on what remains, in eV", "methods_and_checks": ["A threshold is the least energy that an electron has to bring for the parts at rest, with no barrier or resonance calculated, and a negative one means that the step gives out energy. Single points in PySCF, in a triple-zeta basis with diffuse functions (quadruple zeta for CCSD(T)), on ωB97X-D3(BJ) structures, with a shared spin–orbit shift and, unless the value is vertical, zero-point energy. A member may never have been made. Each ion has the lowest form that any start reached. Other isomers weren't searched for, and may lie lower. Thresholds of attachment aren't checked against measurements."], "members": [{"member": "e⁻ + Ge(CF3) → Ge⁻ + CF3", "ωB97M-V": 1.47, "PBE0-D3(BJ)": 1.16, "r²SCAN-D4": 1.02, "B2GP-PLYP-D3(BJ)": 1.38, "CCSD(T)": 1.28}, {"member": "e⁻ + GeH(CF3) → GeH⁻ + CF3", "ωB97M-V": 1.68, "PBE0-D3(BJ)": 1.33, "r²SCAN-D4": 1.15, "B2GP-PLYP-D3(BJ)": 1.57, "CCSD(T)": 1.55}, {"member": "e⁻ + GeH2(CF3) → GeH2⁻ + CF3", "ωB97M-V": 1.06, "PBE0-D3(BJ)": 0.91, "r²SCAN-D4": 0.83, "B2GP-PLYP-D3(BJ)": 1.06, "CCSD(T)": 1.03}, {"member": "e⁻ + GeH3(CF3) → GeH3⁻ + CF3", "ωB97M-V": 1.67, "PBE0-D3(BJ)": 1.53, "r²SCAN-D4": 1.44, "B2GP-PLYP-D3(BJ)": 1.71, "CCSD(T)": 1.69}], "agreement": {"margin": 0.05, "all methods": {"on_each_member's_sign": {"agree": 4, "disagree": 0}, "on_each_pair's_order": {"agree": 5, "disagree": 0, "too_close_to_tell": 1}}, "PBE0-D3(BJ) against ωB97M-V": {"on_each_member's_sign": {"agree": 4, "disagree": 0}, "on_each_pair's_order": {"agree": 5, "disagree": 0, "too_close_to_tell": 1}, "mean_difference": -0.237, "mean_absolute_difference_as_percent_of_the_mean_size": 16.2, "mean_absolute_difference_in_changes_between_members_as_percent_of_their_mean_size": 38.3}, "r²SCAN-D4 against ωB97M-V": {"on_each_member's_sign": {"agree": 4, "disagree": 0}, "on_each_pair's_order": {"agree": 5, "disagree": 0, "too_close_to_tell": 1}, "mean_difference": -0.36, "mean_absolute_difference_as_percent_of_the_mean_size": 24.5, "mean_absolute_difference_in_changes_between_members_as_percent_of_their_mean_size": 54.4}, "B2GP-PLYP-D3(BJ) against ωB97M-V": {"on_each_member's_sign": {"agree": 4, "disagree": 0}, "on_each_pair's_order": {"agree": 5, "disagree": 0, "too_close_to_tell": 1}, "mean_difference": -0.04, "mean_absolute_difference_as_percent_of_the_mean_size": 4.1, "mean_absolute_difference_in_changes_between_members_as_percent_of_their_mean_size": 26.2}, "CCSD(T) against ωB97M-V": {"on_each_member's_sign": {"agree": 4, "disagree": 0}, "on_each_pair's_order": {"agree": 5, "disagree": 0, "too_close_to_tell": 1}, "mean_difference": -0.0825, "mean_absolute_difference_as_percent_of_the_mean_size": 6.3, "mean_absolute_difference_in_changes_between_members_as_percent_of_their_mean_size": 35.4}}}]}